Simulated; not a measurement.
{"formula": "KZnBi", "space_group": "P6_3/mmc", "property": "Bader charges", "method": {"name": "r²SCAN+rVV10, with Bader's analysis of the density", "program": "our DFT code", "known_error": "In our tests on over 100 crystals, our DFT code's and VASP's mean charges of an element differed by 0.01 e in the median, and by about 0.3 e at most, in perchlorates, where our DFT code's match a calculation with all the electrons."}, "notes": ["A Bader charge is not an oxidation state: in a salt it's usually smaller, and in an alloy it also counts how the atoms share the space.", "Our own script averages the atoms' charges, and gives any maximum of the density on a bond between two like atoms of a non-metal or metalloid to those atoms.", "Electrons between the atoms, as in an electride, count as an atom's unless the density has a maximum there.", "The values leave out spin–orbit coupling.", "The remaining notes are on the crystal's structure and ground state.", "The ground state's two gaps alone don't show whether spin–orbit coupling has inverted the bands."], "caution": "The crystal's structure or ground state is in some doubt; see the notes after the results.", "values": {"mean_charges_e": {"K": 0.77, "Zn": 0.11, "Bi": -0.88}, "mean_basin_volumes_Å3": {"K": 23.3, "Zn": 25.0, "Bi": 49.6}}, "structure": {"cell": {"a": 4.646, "c": 10.465}, "sites": [["K", "2a", 0, 0, 0], ["Zn", "2c", "1/3", "2/3", 0.25], ["Bi", "2d", "1/3", "2/3", 0.75]], "relaxed_in": "r²SCAN+rVV10", "starting_structure": "a calculated one from the Alexandria database"}, "ground_state": {"method": "r²SCAN+rVV10", "program": "our DFT code", "energy_above_hull_meV_per_atom": 0, "magnetic_order": "none"}, "notes_on_the_results": {"notes": ["The remaining notes are on the crystal's structure and ground state.", "Learned potentials relaxed some other structures of this formula and put them higher, and DFT didn't calculate them, so one may still be lower.", "The ground state's bands, in r²SCAN+rVV10, touch or overlap only slightly, and that functional can close a real gap."]}, "run_times": {"this_property": ["Our DFT code, r²SCAN+rVV10 single point with Bader charges (6 atoms, 605 k-points): 28 s on 4 vCPUs (Intel Xeon)."]}}